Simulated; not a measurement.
{"material": "ZrO2 with Sc on 6.25% of the cation sites and Nb on 6.25% of the cation sites, stress-free", "series": ["Fluorite oxides with 2 Sc on cation sites and 2 Nb on cation sites, in a cell of 32 formula units, stress-free: the host changes", "ZrO2 with 2 X on cation sites and 2 Nb on cation sites, in a cell of 32 formula units, stress-free: the element X changes", "ZrO2 with n Sc on cation sites and n Nb on cation sites, in a cell of 32 formula units, stress-free: the number n changes", "ZrO2 with 2 Sc on cation sites and 2 X on cation sites, in a cell of 32 formula units, stress-free: the element X changes"], "method": "Plane-wave PAW DFT in our DFT code, with static nuclei, in a neutral periodic cell of 32 formula units, Zr28Sc2Nb2O64. Structures were searched with the learned potential PET-MAD, which also proposed the steps, and relaxed on r²SCAN+rVV10's forces at the k-point (¼, ¼, ¼). Values in r²SCAN, PBEsol and LDA are each relaxed again in that functional, on its own lattice, and HSE06's are single points on the r²SCAN+rVV10 structures. Energies, gaps and charges are taken on four k-points that include Γ, after a search for lower electronic states, which also tries spin in the main method, and in the others if the gap is narrow. A gap is between the last filled and the first empty level there, a defect's included. The smooth cutoff is centred at 570 eV, or 510 eV in HSE06. The cell's edges are free and its angles held. The polar phase's long axis is a, its polar and spacer layers alternate along b, and its polar axis is c. Space groups are those of the pure oxides. The starting state was tested for a plateau by relaxing its atoms further, towards 0.001 eV/Å, and then its cell if they moved, and any fall of over 0.5 meV per formula unit was kept. The reversed states and any minimum on a route weren't tested so. The cations are in one fixed quasi-random arrangement. Coordinations are Hoppe's effective ones, with their weighted bond lengths. The dopants' and vacancies' sites aren't searched again in the reversed state, so it can differ in energy. Uniform reversal is a climbing elastic band on which the rows of anions along c are held in step, as is the ions' net shift along a and b. The atoms are otherwise free. A barrier is its top over the starting state. That top wasn't tested for a second unstable direction, so a lower way may lie beside it. The polarisation is half the charge that a reversal moves along c, by Berry phases. Those phases, and the images' and the reversed state's energies, are at (¼, ¼, ¼). The steepest slope is the field along c at which the band's own path would run downhill throughout. Nothing is relaxed in a field, so it only estimates the intrinsic coercive field. Real films switch by nuclei and moving walls, at lower fields. The free path holds no atoms, and its barrier depends on the cell's size. It was searched with PET-MAD, on which its way between the saddles rests. The other methods have only the saddle that is highest in the main one.", "known_errors": ["The checks against measurements give mean differences, for r²SCAN+rVV10 unless another method is named. Our marks were set beforehand. A value's is in brackets, and changes between compositions or stresses have to be within 50% of their size, with 80% going the right way.", "The polarisation by the tetragonal route, against spontaneous ones inferred from Y-doped HfO2 films: 12% off on 3 values (mark 20%). This met our marks.", "That polarisation, against √3 times the remanent one of (111) HfO2 films with Ce, Y or Zr: 2.1 times as large on 5 values (mark 20%); the changes are 46% off; 2 of 2 go the right way. This missed our marks. A remanent value counts only the part of a film that is polar and switches.", "The steepest slope of a uniform reversal's energy against its polarisation, on the route where it's least, against the coercive fields along c of (111) HfO2 films with Ce, Y or Zr: 7.7 times as large on 5 values (mark 50%). This missed our marks. Films switch by nuclei and moving walls.", "Barriers have no measured values. Other dopants weren't checked, nor the effects of vacancies or strain.", "VASP's r²SCAN+rVV10 differs by 4% on 22 barriers (of 74 meV per formula unit on average).", "In undoped crystals, on 24 barriers (of 106 meV per formula unit on average), the differences from the RPA are 5% for r²SCAN+rVV10, 7% for r²SCAN, 5% for PBEsol, 9% for LDA and 12% for HSE06.", "The free path is searched twice, the second time harder, and the lower sound one is kept. ", "Our DFT code warns that the Berry phases' mesh is coarse, but 2×2×4 k-points changed 15 polarisations by 0.3% at most.", "Another quasi-random arrangement of the dopants changed 48 uniform barriers by 11% on average, and 37 meV per formula unit at most."], "starting_state": {"r²SCAN+rVV10": {"a_b_c_A": [5.26, 5.044, 5.071], "volume_per_cation_site_A3": 33.63, "by_element": {"Sc": {"coordination": 6.6, "bond_A": 2.156, "bader_charge_e": 2.13}, "Zr": {"coordination": 6.7, "bond_A": 2.144, "bader_charge_e": 2.69}, "Nb": {"coordination": 6.5, "bond_A": 2.043, "bader_charge_e": 2.88}, "O": {"coordination": 3.4, "bond_A": 2.135, "bader_charge_e": -1.33}}, "mean_anion_shifts_from_fluorite_A": {"tetragonal_along_a": 0.359, "polar_along_c": 0.286, "antipolar_along_c": 0.281}}, "gap_eV": {"r²SCAN+rVV10": 3.6, "HSE06": 4.7}}, "uniform_reversal": {"by the tetragonal structure": {"motion": "The threefold oxygens go back through their fluorite sites, and the same layers end polar.", "barrier_meV_per_formula_unit": {"r²SCAN+rVV10": 40.2, "r²SCAN": 38.0, "PBEsol": 40.3, "LDA": 39.1, "HSE06": 37.9}, "polarisation_uC_per_cm2": {"r²SCAN+rVV10": 54.2, "r²SCAN": 52.0, "PBEsol": 55.0, "LDA": 57.1}, "steepest_slope_as_a_field_there_and_back_MV_per_cm": {"r²SCAN+rVV10": [9.9, 10.3], "r²SCAN": [9.3, 9.6], "PBEsol": [10.0, 10.8], "LDA": [10.6, 10.9]}, "reversed_state's_energy_meV_per_formula_unit": {"r²SCAN+rVV10": -0.4, "r²SCAN": -0.2, "PBEsol": -0.3, "LDA": -0.5}, "r²SCAN+rVV10": {"tetragonal_minimum": "yes", "anions'_mean_travel_against_the_cations_A": 0.575, "effective_charge_of_an_anion_over_that_travel_e": -1.98, "images": {"charge_switched_uC_per_cm2": [0.0, 7.6, 15.0, 22.4, 30.4, 41.0, 53.9, 66.9, 77.8, 85.6, 93.2, 100.6, 108.4], "energy_meV_per_formula_unit": [0.0, 6.7, 21.2, 34.6, 39.6, 33.8, 27.5, 34.0, 40.2, 35.4, 21.4, 6.3, -0.4], "largest_force_left_eV_per_A": 0.04}}, "top": {"r²SCAN+rVV10": {"a_b_c_A": [5.238, 5.076, 5.08], "volume_per_cation_site_A3": 33.77, "by_element": {"Sc": {"coordination": 6.3, "bond_A": 2.15, "bader_charge_e": 2.14}, "Zr": {"coordination": 6.3, "bond_A": 2.135, "bader_charge_e": 2.69}, "Nb": {"coordination": 5.2, "bond_A": 1.982, "bader_charge_e": 2.87}, "O": {"coordination": 3.1, "bond_A": 2.124, "bader_charge_e": -1.33}}, "mean_anion_shifts_from_fluorite_A": {"tetragonal_along_a": 0.312, "polar_along_c": -0.12, "antipolar_along_c": -0.092}}, "gap_eV": {"r²SCAN+rVV10": 3.75, "HSE06": 4.86}}}, "with the layers changing roles": {"motion": "The spacer layers turn polar as the polar ones turn into spacers. Halfway is the Pbcn structure, or the tetragonal one where the antipolar shift vanishes.", "barrier_meV_per_formula_unit": {"r²SCAN+rVV10": 94.1, "r²SCAN": 65.8, "PBEsol": 94.6, "HSE06": 47.7}, "HSE06_along_the_band": {"about": "The r²SCAN+rVV10 top is image 8, where the start is 0. HSE06 was run on each inner image whose r²SCAN+rVV10 energy over the start is positive and exceeds 80% of HSE06's at that top, and its highest counts as its top. Its own path wasn't relaxed.", "energy_by_image_meV_per_formula_unit": {"2": 28.3, "3": 46.2, "4": 39.6, "5": 32.4, "6": 25.0, "7": 31.5, "8": 39.5, "9": 47.7, "10": 29.8}}, "another_way": "In r²SCAN+rVV10 this band keeps an antipolar shift halfway, as the Pbcn structure does. A second band to the same state, begun by the tetragonal structure, has a barrier of 42.7 meV per formula unit. So this route's other values aren't for the lowest way to that state.", "polarisation_uC_per_cm2": {"r²SCAN+rVV10": 53.9, "r²SCAN": 51.8, "PBEsol": 54.7, "LDA": 57.0}, "steepest_slope_as_a_field_there_and_back_MV_per_cm": {"r²SCAN+rVV10": [15.1, 14.4], "r²SCAN": [11.8, 11.4], "PBEsol": [15.0, 14.3]}, "reversed_state's_energy_meV_per_formula_unit": {"r²SCAN+rVV10": 1.3, "r²SCAN": 1.4, "PBEsol": 1.3, "LDA": 1.3}, "no_field": "In LDA the band takes another way, or is too irregular for one.", "antipolar_shift_near_halfway_A": {"r²SCAN+rVV10": 0.36, "r²SCAN": 0.38, "PBEsol": 0.36, "LDA": 0.0}, "r²SCAN+rVV10": {"anions'_mean_travel_against_the_cations_A": 0.572, "effective_charge_of_an_anion_over_that_travel_e": -1.98, "images": {"charge_switched_uC_per_cm2": [0.0, 11.1, 23.5, 35.7, 47.8, 50.0, 53.7, 56.5, 57.3, 70.3, 83.7, 96.7, 107.8], "energy_meV_per_formula_unit": [0.0, 12.6, 47.3, 81.3, 94.1, 93.9, 93.3, 93.8, 94.2, 83.1, 48.2, 13.7, 1.3], "largest_force_left_eV_per_A": 0.04}}, "top": {"r²SCAN+rVV10": {"a_b_c_A": [5.577, 5.019, 5.155], "volume_per_cation_site_A3": 36.07, "by_element": {"Sc": {"coordination": 5.9, "bond_A": 2.111, "bader_charge_e": 2.14}, "Zr": {"coordination": 5.7, "bond_A": 2.093, "bader_charge_e": 2.7}, "Nb": {"coordination": 5.5, "bond_A": 1.978, "bader_charge_e": 2.9}, "O": {"coordination": 2.8, "bond_A": 2.084, "bader_charge_e": -1.34}}, "mean_anion_shifts_from_fluorite_A": {"tetragonal_along_a": 0.508, "polar_along_c": -0.022, "antipolar_along_c": 0.316}}, "gap_eV": {"r²SCAN+rVV10": 4.04, "HSE06": 5.15}}}, "across the cation planes": {"motion": "The threefold oxygens go on through a plane of cations, by the Pbcm structure. That moves charge the opposite way to the other two routes.", "barrier_meV_per_formula_unit": {"r²SCAN+rVV10": 122.4, "r²SCAN": 134.6, "PBEsol": 127.0, "LDA": 124.1, "HSE06": 154.6}, "polarisation_uC_per_cm2": {"r²SCAN+rVV10": 66.8, "r²SCAN": 68.3, "PBEsol": 66.5, "LDA": 66.2}, "steepest_slope_as_a_field_there_and_back_MV_per_cm": {"r²SCAN+rVV10": [13.5, 13.4], "r²SCAN": [14.3, 14.2], "PBEsol": [14.2, 14.1], "LDA": [14.4, 14.3]}, "reversed_state's_energy_meV_per_formula_unit": {"r²SCAN+rVV10": 0.8, "r²SCAN": 1.0, "PBEsol": 0.8, "LDA": 0.6}, "r²SCAN+rVV10": {"anions'_mean_travel_against_the_cations_A": 0.696, "effective_charge_of_an_anion_over_that_travel_e": -2.02, "images": {"charge_switched_uC_per_cm2": [0.0, 8.8, 19.5, 32.9, 48.9, 66.5, 84.5, 100.6, 114.1, 124.8, 133.6], "energy_meV_per_formula_unit": [0.0, 7.8, 32.2, 69.9, 106.8, 122.4, 106.7, 70.4, 32.9, 8.4, 0.8], "largest_force_left_eV_per_A": 0.04}}, "top": {"r²SCAN+rVV10": {"a_b_c_A": [5.281, 4.988, 4.985], "volume_per_cation_site_A3": 32.83, "by_element": {"Sc": {"coordination": 5.9, "bond_A": 2.12, "bader_charge_e": 2.12}, "Zr": {"coordination": 6.2, "bond_A": 2.13, "bader_charge_e": 2.68}, "Nb": {"coordination": 5.8, "bond_A": 1.996, "bader_charge_e": 2.86}, "O": {"coordination": 3.0, "bond_A": 2.104, "bader_charge_e": -1.33}}, "mean_anion_shifts_from_fluorite_A": {"tetragonal_along_a": 0.368, "polar_along_c": 0.621, "antipolar_along_c": 0.621}}, "gap_eV": {"r²SCAN+rVV10": 3.73, "HSE06": 4.75}}}}, "easiest_uniform_route": {"r²SCAN+rVV10": "by the tetragonal structure", "HSE06": "by the tetragonal structure", "note": "r²SCAN+rVV10 counts the second band with the layers changing roles. The other methods have only the first bands."}, "lowest_free_path_found": {"search": "PET-MAD relaxed 14 paths, towards 3 reversed states. The one that was kept, by its r²SCAN+rVV10 top, began as the route by the tetragonal structure, taken as a moving front. It has 2 high summits in PET-MAD, of which r²SCAN+rVV10 refined 1. No path began from the second, lower band with the layers changing roles, which might have led to a lower one.", "barrier_meV_per_formula_unit": {"r²SCAN+rVV10": 38.8, "r²SCAN": 36.8, "PBEsol": 38.8, "LDA": 37.0, "HSE06": 36.3}, "note": "Its rows of oxygen are in step at its top, as at a saddle of uniform reversal, though a single atom can lead the motion there.", "r²SCAN+rVV10": {"barrier_eV_per_cell": 1.24, "rows_of_oxygen_at_the_top": {"under a fifth of the way": 0, "on their way": 8, "over four fifths of the way": 0}}, "top": {"r²SCAN+rVV10": {"a_b_c_A": [5.238, 5.075, 5.081], "volume_per_cation_site_A3": 33.77, "by_element": {"Sc": {"coordination": 6.3, "bond_A": 2.15, "bader_charge_e": 2.14}, "Zr": {"coordination": 6.3, "bond_A": 2.136, "bader_charge_e": 2.69}, "Nb": {"coordination": 5.3, "bond_A": 1.987, "bader_charge_e": 2.87}, "O": {"coordination": 3.1, "bond_A": 2.124, "bader_charge_e": -1.33}}, "mean_anion_shifts_from_fluorite_A": {"tetragonal_along_a": 0.313, "polar_along_c": -0.123, "antipolar_along_c": -0.096}}, "gap_eV": {"r²SCAN+rVV10": 3.74, "HSE06": 4.84}}}, "changes": {"from": "ZrO2, stress-free", "the barrier to uniform reversal by the tetragonal structure, in meV per formula unit": {"r²SCAN+rVV10": -2.0, "r²SCAN": -2.8, "PBEsol": -1.2, "LDA": 0.1, "HSE06": -3.2, "methods_agree_on_the_sign": "too close to tell"}, "the barrier to uniform reversal with the layers changing roles, in meV per formula unit": {"r²SCAN+rVV10": -15.0, "r²SCAN": -13.4, "PBEsol": -13.4, "HSE06": -11.8, "methods_agree_on_the_sign": "yes among these, but there is no value in LDA", "note": "The other case's record lists a doubt on this."}, "the barrier to uniform reversal across the cation planes, in meV per formula unit": {"r²SCAN+rVV10": -6.7, "r²SCAN": -7.8, "PBEsol": -7.8, "LDA": -6.6, "HSE06": -9.2, "methods_agree_on_the_sign": "yes"}, "the barrier on the lowest free path found, in meV per formula unit": {"r²SCAN+rVV10": -3.4, "r²SCAN": -4.0, "PBEsol": -2.8, "LDA": -1.3, "HSE06": -4.6, "methods_agree_on_the_sign": "too close to tell"}, "the polarisation that reverses by the tetragonal structure, in μC/cm²": {"r²SCAN+rVV10": 0.5, "r²SCAN": 0.3, "PBEsol": 0.5, "LDA": 0.7, "methods_agree_on_the_sign": "too close to tell"}, "the polarisation that reverses across the cation planes, in μC/cm²": {"r²SCAN+rVV10": 0.3, "r²SCAN": 0.5, "PBEsol": 0.3, "LDA": 0.1, "methods_agree_on_the_sign": "too close to tell"}}, "r²SCAN+rVV10_structure_at_the_top_by_the_tetragonal_structure": {"cell_A": [[10.475, 0.0, 0.0], [0.0, 10.151, 0.0], [0.0, 0.0, 10.161]], "fractional_positions": {"Sc": "0.9923 0.0017 0.0289; 0.4963 0.5046 0.5294", "Zr": "0.9929 0.0046 0.5235; 0.0005 0.2431 0.2704; 0.0085 0.2423 0.7785; 0.9911 0.4967 0.0249; 0.9957 0.5054 0.5261; 0.0047 0.7519 0.2732; 0.0068 0.7472 0.7810; 0.2583 0.0042 0.2737; 0.2537 0.0035 0.7779; 0.2421 0.2435 0.0268; 0.2461 0.2484 0.5303; 0.2543 0.5005 0.7766; 0.2438 0.7434 0.0290; 0.2398 0.7531 0.5253; 0.4969 0.0053 0.0273; 0.4918 0.0021 0.5261; 0.5062 0.2500 0.2805; 0.5068 0.2521 0.7739; 0.4945 0.5018 0.0253; 0.5110 0.7457 0.2780; 0.7541 0.0008 0.2751; 0.7580 0.0035 0.7791; 0.7423 0.2458 0.0259; 0.7427 0.2447 0.5275; 0.7579 0.5037 0.2778; 0.7567 0.4992 0.7703; 0.7490 0.7498 0.0256; 0.7445 0.7458 0.5272", "Nb": "0.2617 0.5049 0.2827; 0.5055 0.7432 0.7758", "O": "0.1456 0.1145 0.1519; 0.1028 0.1293 0.4029; 0.1466 0.1182 0.6501; 0.1059 0.1141 0.9003; 0.0830 0.3506 0.1216; 0.1706 0.3744 0.3753; 0.0924 0.3619 0.6281; 0.1600 0.3594 0.8788; 0.1559 0.6047 0.1563; 0.1049 0.6232 0.3993; 0.1498 0.6180 0.6498; 0.1027 0.6155 0.9047; 0.0930 0.8521 0.1248; 0.1562 0.8710 0.3810; 0.0833 0.8598 0.6282; 0.1700 0.8521 0.8728; 0.3963 0.1373 0.1486; 0.3533 0.1324 0.3996; 0.3958 0.1388 0.6480; 0.3548 0.1224 0.9028; 0.3299 0.3960 0.1386; 0.4135 0.3939 0.3798; 0.3442 0.3918 0.6346; 0.4053 0.3790 0.8907; 0.4001 0.6360 0.1463; 0.3488 0.6314 0.3933; 0.4014 0.6482 0.6490; 0.3543 0.6290 0.8954; 0.3413 0.8926 0.1235; 0.4085 0.8833 0.3804; 0.3307 0.9004 0.6219; 0.4202 0.8785 0.8719; 0.6437 0.1153 0.1461; 0.6013 0.1173 0.3985; 0.6447 0.1135 0.6473; 0.6039 0.1220 0.8971; 0.5835 0.3604 0.1306; 0.6670 0.3569 0.3768; 0.5958 0.3649 0.6347; 0.6566 0.3720 0.8873; 0.6502 0.6157 0.1428; 0.6057 0.6162 0.3971; 0.6471 0.6222 0.6522; 0.5959 0.6255 0.8933; 0.5941 0.8655 0.1382; 0.6562 0.8670 0.3921; 0.5790 0.8585 0.6421; 0.6609 0.8653 0.8861; 0.8902 0.1293 0.1497; 0.8516 0.1308 0.3985; 0.8966 0.1336 0.6476; 0.8540 0.1352 0.8968; 0.8361 0.3856 0.1308; 0.9186 0.3913 0.3766; 0.8418 0.3892 0.6259; 0.9094 0.3861 0.8774; 0.9017 0.6274 0.1500; 0.8541 0.6334 0.4004; 0.8985 0.6330 0.6496; 0.8502 0.6290 0.8986; 0.8444 0.8796 0.1392; 0.9080 0.8875 0.3821; 0.8334 0.8909 0.6296; 0.9106 0.8856 0.8829"}}, "notes_on_the_results": {"doubts": ["In LDA the band with the layers changing roles settled on another way than in r²SCAN+rVV10, so its top (41.5 meV per formula unit) isn't counted as this route's barrier."]}, "run_times": ["tighter r²SCAN+rVV10 relaxations of the phases in our DFT code, 13 runs (96 atoms): 41 to 930 s each on 8 vCPUs (AMD EPYC, Intel Xeon).", "one route's r²SCAN+rVV10 relaxations and elastic bands in our DFT code, with starts and steps from PET-MAD, 4 runs (96 atoms): 351 to 1,215 s each on 8 vCPUs (AMD EPYC).", "a search for paths with PET-MAD, and its r²SCAN+rVV10 saddles in our DFT code, 2 runs (96 atoms): 1,052 to 1,335 s each on 16 vCPUs (AMD EPYC).", "r²SCAN+rVV10 single points in our DFT code, with a search for lower electronic states and Bader charges (96 atoms): 791 s on 16 vCPUs (AMD EPYC).", "the phases, bands and saddle relaxed again in r²SCAN, in our DFT code, with steps from PET-MAD (96 atoms): 1,346 s on 8 vCPUs (AMD EPYC).", "tighter r²SCAN relaxations of the phases in our DFT code (96 atoms): 365 s on 8 vCPUs (Intel Xeon).", "r²SCAN single points in our DFT code, with a search for lower electronic states (96 atoms): 361 s on 16 vCPUs (AMD EPYC).", "the phases, bands and saddle relaxed again in PBEsol, in our DFT code, with steps from PET-MAD (96 atoms): 1,036 s on 8 vCPUs (AMD EPYC).", "tighter PBEsol relaxations of the phases in our DFT code (96 atoms): 162 s on 8 vCPUs (AMD EPYC).", "PBEsol single points in our DFT code, with a search for lower electronic states (96 atoms): 130 s on 16 vCPUs (AMD EPYC).", "the phases, bands and saddle relaxed again in LDA, in our DFT code, with steps from PET-MAD (96 atoms): 1,784 s on 8 vCPUs (AMD EPYC).", "tighter LDA relaxations of the phases in our DFT code (96 atoms): 112 s on 8 vCPUs (AMD EPYC).", "LDA single points in our DFT code, with a search for lower electronic states (96 atoms): 91 s on 16 vCPUs (AMD EPYC).", "HSE06 single points in our DFT code, with a search for lower electronic states (96 atoms): 61 s on one H200.", "r²SCAN+rVV10 single points in our DFT code, with a search for lower electronic states and Berry phases (96 atoms): 1,106 s on 16 vCPUs (AMD EPYC).", "r²SCAN single points in our DFT code, with a search for lower electronic states and Berry phases (96 atoms): 973 s on 16 vCPUs (AMD EPYC).", "PBEsol single points in our DFT code, with a search for lower electronic states and Berry phases (96 atoms): 318 s on 16 vCPUs (AMD EPYC).", "LDA single points in our DFT code, with a search for lower electronic states and Berry phases (96 atoms): 388 s on 16 vCPUs (AMD EPYC).", "r²SCAN+rVV10 single points in our DFT code, with a search for lower electronic states, 3 runs (96 atoms): 73 to 140 s each on 16 vCPUs (AMD EPYC).", "HSE06 single points in our DFT code, with a search for lower electronic states (96 atoms): 61 s on one H100."]}